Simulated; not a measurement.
{"formula": "HgZn3O4", "space_group": "Pmn2_1", "property": "orbital make-up of the electronic states", "method": {"name": "r²SCAN, with Löwdin's projections of the states", "program": "our DFT code", "known_error": "In our tests on 61 crystals, our DFT code and VASP agreed within 0.05 eV on a centre and 1 point on a share nine times in ten, but another choice of orbitals often changes a share by 10 to 60% of itself, and typically moves a centre by 0.1 eV, or by 0.3 for an early metal's d and 0.7 for a metal's p."}, "notes": ["Our DFT code projects the states on free atoms' orbitals, made orthogonal by Löwdin's method, and our own script averages over energy, so counts and shares are approximate.", "A shell's centre is the mean energy of the middle 80% of its filled states, over all its element's atoms, and its marks are the means around their 10% and 90% points. Its count includes its share of the bonds, so a formally empty shell has one too.", "What a shell has below the lowest energy that is counted, as in the 2s bands of N, O and F, is left out, so its count can be short.", "In our tests against measurement (in arXiv:1505.05245 and arXiv:2007.11150), r²SCAN put the d states of Zn and Cd 1.6 to 3.2 eV too high.", "Energies are from the valence-band top, and states are counted down to −12 eV, or −17 for Hg 5d and Zn 3d. A shell may have gaps between its marks, so its centre is a mean and needn't be a level. Weight in a distant band can pull a mark far out, and the centre too.", "The shares of the highest filled and the lowest empty state are means over any states that are degenerate with them. Those within 0.3 eV can differ, since a flatter band nearby can outweigh that state.", "These states are calculated without spin–orbit coupling, which would split Hg 5d.", "The remaining notes are on the crystal's structure and ground state.", "The ground state's two gaps alone don't show whether spin–orbit coupling has inverted the bands.", "The gap of an oxide of Zn, Cd, In or tetravalent Sn in r²SCAN is often half the real one."], "caution": "Some of these results are doubtful; see the notes after them.", "values": {"filled_shells": {"Hg 5d": {"electrons_per_atom": 9.9, "centre_eV": -5.44, "lower_mark_eV": -6.3, "upper_mark_eV": -2.8}, "Zn 3d": {"electrons_per_atom": 9.9, "centre_eV": -4.62, "lower_mark_eV": -5.8, "upper_mark_eV": -2.4}, "O 2p": {"electrons_per_atom": 5.3, "centre_eV": -3.0, "lower_mark_eV": -6.0, "upper_mark_eV": -0.7}}, "shares_within_0.3_eV_of_the_valence_band_top_percent": {"O 2p": 75, "Zn 3d": 19, "Hg 5d": 5, "the rest": 1}, "shares_within_0.3_eV_of_the_conduction_band_bottom_percent": {"O 2p": 25, "Zn 3d": 3, "Hg 5d": 1, "the rest": 71}, "shares_of_the_highest_filled_state_percent": {"O 2p": 75, "Zn 3d": 19, "Hg 5d": 5, "the rest": 1}, "shares_of_the_lowest_empty_state_percent": {"O 2p": 13, "Zn 3d": 1, "the rest": 87}}, "structure": {"cell": {"a": 6.678, "b": 5.775, "c": 5.414}, "sites": [["Hg", "2a", 0, 0.164, 0], ["Zn", "2a", 0, 0.8217, 0.4975], ["Zn", "4b", 0.2487, 0.336, 0.4953], ["O", "2a", 0, 0.1571, 0.423], ["O", "2a", 0, 0.7935, 0.8606], ["O", "4b", 0.2266, 0.6502, 0.3573]], "relaxed_in": "r²SCAN", "starting_structure": "a calculated one from the Alexandria database"}, "ground_state": {"method": "r²SCAN", "program": "our DFT code", "energy_above_hull_meV_per_atom": 54, "magnetic_order": "none"}, "notes_on_the_results": {"notes": ["At the conduction-band bottom the band is so light that few k-points lie near it, so the shares within 0.3 eV of it may be off by 10 points.", "The rest of the states lies in shells that aren't named, such as most elements' outer s, or in no orbital, as between the atoms. At the conduction-band bottom it is so large that the named shells are a poor description. Most metals' empty p shells aren't projected on, so their neighbours' counts and shares take in part of that weight."]}, "run_times": {"this_property": ["Our DFT code, r²SCAN single point with density of states (16 atoms, 150 k-points, 900-point k-mesh for the density of states): 54 s on 16 vCPUs (Intel Xeon)."]}}